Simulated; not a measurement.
{"formula": "SrLaMgTaO6", "space_group": "F-43m", "property": "refractive index and optical absorption", "method": {"name": "r²SCAN by independent particles, moved to HSE06's gap, without excitons, local fields, phonons or spin–orbit coupling", "program": "dft", "known_error": "In our tests on 54 crystals with direct gaps over 1.2 eV, it missed the refractive index measured below the gap by 3% on average, while Abbe numbers were about a quarter too high, and absorption near the edge was often only half the measured."}, "notes": ["r²SCAN misplaces the f levels of La, so the transitions from or to them are unreliable.", "The onsets share the error of HSE06's gap. In our tests on 35 oxides of early transition metals to which it gave over 4 eV, HSE06's gap was always wider than the measured one, mostly an edge of absorption, by 1.0 eV on average.", "The remaining notes are on the crystal's structure and ground state.", "In a wide-gap oxide of Ti, V, Nb, Ta, Mo or W, the gap in r²SCAN is typically 0 to 15% below the measured edge of absorption, by our tests."], "caution": "Some of these results are doubtful; see the notes after them.", "structure": {"cell": {"a": 7.956}, "sites": [["Sr", "4a", 0, 0, 0], ["La", "4b", 0.5, 0.5, 0.5], ["Mg", "4c", 0.25, 0.25, 0.25], ["Ta", "4d", 0.75, 0.75, 0.75], ["O", "24g", 0.5029, 0.25, 0.25]], "relaxed_in": "r²SCAN", "starting_structure": "a calculated one from the Alexandria database"}, "values": {"refractive_index_at_long_wavelengths": 2.02, "electronic_permittivity": 4.08, "refractive_index_at_589_nm": 2.06, "abbe_number": 37, "onset_of_direct_absorption_at_1_per_μm_eV": 5.38, "onset_above_band_gap_eV": 0.16, "onset_of_direct_absorption_at_10_per_μm_eV": 5.54, "direct_absorption_at_589_nm_per_μm": 0, "efficiency_of_an_ideal_solar_cell_0.5_μm_thick_by_direct_absorption_percent": 0.0}, "ground_state": {"method": "r²SCAN", "program": "dft", "energy_above_hull_meV_per_atom": 56, "magnetic_order": "none"}, "notes_on_the_results": {"notes": ["Every transition is moved up by 1.33 eV, which makes the least direct gap 5.22 eV, as in HSE06. That is also its band gap.", "The transition across r²SCAN's least direct gap, at X, is forbidden or nearly so: its Kane energy 2|p|²/m is under 0.01 eV. The first transition at that point whose mean Kane energy is 1 eV or more lies 0.59 eV higher.", "Up to 12 eV, the mean ε₂, smoothed by 0.1 eV, has 5 peaks, of which the lowest in energy and the most prominent are 2.4 at 5.8 eV, 6.7 at 7.2 eV, 5.9 at 8.3 eV and 3.8 at 10.1 eV.", "Spin–orbit coupling, which is left out, narrows the least direct gap by 0.09 eV, and may move the onsets by as much.", "The remaining notes are on the crystal's structure and ground state.", "The crystal lies 56 meV per atom above another structure of this formula, one from the Materials Project in space group Pc."]}, "run_times": {"this_property": ["HSE06 single point (10 atoms, 4×4×4 k-mesh): 10 s on 16 vCPUs (AMD EPYC).", "r²SCAN single point with independent-particle optics (10 atoms, 5×5×5 k-mesh, 91 bands, k·p interpolation between the k-points): 26 s on 4 vCPUs (AMD EPYC).", "r²SCAN single point with independent-particle optics (10 atoms, 5×5×5 k-mesh, 1 k-point for the optics, 40 empty bands): 9 s on 4 vCPUs (AMD EPYC).", "Together these used 5.0 vCPU-minutes."]}}